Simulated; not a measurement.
{"formula": "Y2Ni3Sn5", "space_group": "Cmc2_1", "property": "Bader charges", "method": {"name": "r²SCAN, with Bader's analysis of the density", "program": "our DFT code", "known_error": "In our tests on over 100 crystals, our DFT code's and VASP's mean charges of an element differed by 0.01 e in the median, and by about 0.3 e at most, in perchlorates, where our DFT code's match a calculation with all the electrons."}, "notes": ["Sites are numbered by element in the order of the structure's list, and are given only where an element's atoms differ by 0.05 e or more.", "A Bader charge is not an oxidation state: in a salt it's usually smaller, and in an alloy it also counts how the atoms share the space.", "Our own script averages the atoms' charges, and gives any maximum of the density on a bond between two like atoms of a non-metal or metalloid to those atoms.", "Electrons between the atoms, as in an electride, count as an atom's unless the density has a maximum there.", "The values leave out spin–orbit coupling."], "caution": "The crystal's structure or ground state is in some doubt; see the notes after the results.", "values": {"mean_charges_e": {"Y": 1.61, "Ni": -0.7, "Sn": -0.22}, "charges_of_unlike_sites_e": {"Ni1": -0.77, "Ni2": -0.56, "Ni3": -0.78, "Sn1": -0.37, "Sn2": -0.1, "Sn3": -0.28, "Sn4": 0.01, "Sn5": -0.38}, "mean_basin_volumes_Å3": {"Y": 15.9, "Ni": 16.6, "Sn": 23.7}}, "structure": {"cell": {"a": 4.322, "b": 25.907, "c": 7.15}, "sites": [["Y", "4a", 0, 0.0258, 0], ["Y", "4a", 0, 0.328, 0.0058], ["Ni", "4a", 0, 0.1055, 0.7432], ["Ni", "4a", 0, 0.2783, 0.5295], ["Ni", "4a", 0, 0.4502, 0.7778], ["Sn", "4a", 0, 0.0928, 0.3763], ["Sn", "4a", 0, 0.2021, 0.8111], ["Sn", "4a", 0, 0.2143, 0.232], ["Sn", "4a", 0, 0.3799, 0.499], ["Sn", "4a", 0, 0.452, 0.1633]], "relaxed_in": "r²SCAN", "starting_structure": "a calculated one from the Alexandria database"}, "ground_state": {"method": "r²SCAN", "program": "our DFT code", "energy_above_hull_meV_per_atom": 41, "magnetic_order": "none"}, "notes_on_the_results": {"notes": ["The remaining notes are on the crystal's structure and ground state.", "Learned potentials relaxed some other structures of this formula and put them higher, and DFT didn't calculate them, so one may still be lower."]}, "run_times": {"this_property": ["Our DFT code, r²SCAN single point with Bader charges (20 atoms, 288 k-points): 37 s on 16 vCPUs (AMD EPYC)."]}}